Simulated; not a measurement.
{"formula": "Cu2Al2SeS3", "space_group": "C2", "property": "phonon spectrum", "method": {"name": "harmonic phonons by finite displacements in r²SCAN", "program": "The DFT code for the forces and phonopy 4.13 for the interpolation, with our own scripts for the force constants and sums", "known_error": "In our tests of r²SCAN on insulators without moments, the highest optical frequency at Γ, without any longitudinal shift, was typically 1.3% from the measured one (91 crystals) and the entropy at 298 K 1.2% (62), with nine in ten within about 6 and 4%, but one soft polar mode was 30% too low."}, "notes": ["The force constants are from frozen waves at 6 distinct wavevectors, on a superlattice that is at least 10 Å across.", "The LO–TO splitting is from Born charges and ε∞ found by perturbation theory with r²SCAN.", "The optical frequencies at Γ are without the shift of the longitudinal modes.", "The sums over the modes are given whether or not the crystal survives to each temperature, and leave out anharmonicity and thermal expansion.", "An instability between the calculated wavevectors could be missed, as could a weak one to a uniform strain.", "The Debye temperature is that of a Debye spectrum with the same mean frequency, and can lie far from the usual one, which rests on the sound waves.", "The dispersion's lines are in the reciprocal axes of the conventional cell, and run from Γ up to the wave that doubles the primitive cell. A point with * is interpolated, which is least sure for the lowest branches, and can make a real mode imaginary. At ζ = 0 the longitudinal modes have their shift for that direction.", "Wavevectors q are in the reciprocal axes of the conventional cell.", "The remaining notes are on the crystal's structure and ground state.", "r²SCAN puts Cu's and Ag's filled d levels too high, so such a compound's gap is typically 0.6 to 1.1 eV too narrow, and can close."], "structure": {"cell": {"a": 11.871, "b": 5.365, "c": 5.369, "beta": 116.57}, "sites": [["Cu", "4c", 0.1321, 0, 0.8676], ["Al", "4c", 0.1274, 0.5205, 0.3839], ["Se", "2a", 0, 0.2625, 0], ["S", "2b", 0, 0.7578, 0.5], ["S", "4c", 0.2501, 0.2652, 0.7413]], "relaxed_in": "r²SCAN", "starting_structure": "a calculated one from the Open Quantum Materials Database"}, "values": {"has_imaginary_modes": false, "highest_frequency_cm-1": 483, "optical_frequencies_at_gamma_cm-1": [75, 80, 104, 109, 131, 140, 181, 188, 206, 244, 266, 270, 282, 293, 312, 392, 396, 422, 427, 433, 437], "highest_longitudinal_frequency_at_gamma_cm-1": 483, "frequencies_at_zone_boundary_cm-1": {"q = (1/2, 1/2, 1/2)": [63, 67, 73, 77, 81, 88, 117, 134, 157, 175, 184, 203, 224, 264, 269, 279, 304, 318, 382, 415, 429, 434, 441, 447], "q = (1, 0, 0)": [64, 70, 79, 87, 89, 93, 110, 134, 162, 173, 191, 197, 208, 260, 267, 273, 307, 312, 379, 421, 424, 440, 453, 461], "q = (0, 0, 1/2)": [65, 76, 81, 90, 91, 105, 133, 138, 148, 160, 181, 211, 239, 257, 274, 280, 293, 304, 378, 416, 427, 434, 436, 460], "q = (1/2, 1/2, 0)": [67, 73, 79, 92, 96, 105, 121, 137, 159, 177, 183, 202, 226, 268, 270, 280, 285, 307, 381, 406, 432, 435, 445, 456], "q = (1, 0, 1/2)": [70, 71, 80, 88, 95, 109, 114, 140, 163, 177, 197, 203, 214, 253, 275, 278, 298, 299, 391, 392, 432, 434, 447, 460]}, "dispersion_cm-1": {"(ζ, 0, 0)": {"ζ = 0": [0, 0, 0, 75, 80, 104, 109, 131, 140, 181, 190, 206, 244, 266, 275, 285, 293, 315, 392, 402, 423, 427, 433, 475], "ζ = 1/4*": [24, 26, 43, 76, 80, 103, 110, 130, 139, 179, 189, 206, 240, 265, 273, 284, 295, 314, 389, 406, 423, 429, 436, 473], "ζ = 1/2*": [46, 49, 73, 79, 80, 100, 113, 132, 138, 175, 188, 207, 230, 263, 269, 281, 301, 313, 383, 412, 424, 433, 442, 470], "ζ = 3/4*": [60, 65, 79, 82, 87, 96, 113, 135, 150, 171, 187, 207, 214, 261, 267, 276, 305, 312, 380, 418, 424, 438, 449, 465], "ζ = 1": [64, 70, 79, 87, 89, 93, 110, 134, 162, 173, 191, 197, 208, 260, 267, 273, 307, 312, 379, 421, 424, 440, 453, 461]}, "(0, ζ, 0)": {"ζ = 0": [0, 0, 0, 75, 80, 104, 109, 131, 141, 182, 188, 206, 244, 269, 270, 282, 293, 312, 396, 396, 422, 432, 437, 472], "ζ = 1/4*": [44, 50, 74, 79, 81, 104, 109, 133, 142, 181, 185, 203, 237, 270, 272, 282, 290, 308, 388, 399, 429, 431, 437, 468], "ζ = 1/2*": [67, 74, 80, 83, 101, 112, 114, 138, 150, 182, 186, 196, 229, 266, 273, 278, 286, 307, 380, 407, 432, 437, 443, 456], "ζ = 3/4*": [68, 73, 80, 88, 94, 100, 115, 138, 159, 180, 189, 195, 217, 261, 271, 275, 295, 310, 378, 419, 428, 443, 448, 452], "ζ = 1": [64, 70, 79, 87, 89, 93, 110, 134, 162, 173, 191, 197, 208, 260, 267, 273, 307, 312, 379, 421, 424, 440, 453, 461]}, "(0, 0, ζ)": {"ζ = 0": [0, 0, 0, 75, 80, 104, 109, 131, 140, 181, 188, 206, 244, 266, 273, 282, 293, 318, 392, 405, 427, 433, 436, 456], "ζ = 1/8*": [24, 31, 48, 77, 81, 103, 108, 131, 140, 178, 188, 207, 243, 263, 273, 282, 295, 316, 388, 409, 428, 432, 437, 457], "ζ = 1/4*": [45, 58, 75, 83, 91, 101, 109, 131, 142, 172, 187, 208, 241, 259, 273, 281, 296, 311, 383, 414, 428, 430, 438, 458], "ζ = 3/8*": [60, 74, 77, 86, 96, 104, 126, 132, 145, 165, 183, 210, 240, 257, 273, 280, 294, 306, 379, 416, 427, 432, 438, 460], "ζ = 1/2": [65, 76, 81, 90, 91, 105, 133, 138, 148, 160, 181, 211, 239, 257, 274, 280, 293, 304, 378, 416, 427, 434, 436, 460]}}, "density_of_states": {"bin_width_cm-1": 25, "percent_of_modes": [0, 1, 8, 13, 7, 6, 5, 7, 6, 2, 8, 8, 5, 0, 0, 5, 4, 13, 3, 0]}, "mean_frequency_cm-1": 235, "mean_frequency_by_element_cm-1": {"Cu": 114, "Al": 323, "Se": 166, "S": 280}, "debye_temperature_of_the_mean_frequency_K": 451, "widest_gap_cm-1": 60, "branch_groups": [{"branches": 13, "range_cm-1": [0, 244], "kinetic_energy_percent": {"Cu": 43, "S": 22, "Se": 19, "Al": 16}}, {"branches": 5, "range_cm-1": [253, 318], "kinetic_energy_percent": {"S": 77}}, {"branches": 6, "range_cm-1": [378, 483], "kinetic_energy_percent": {"Al": 58, "S": 39}}], "zero_point_energy_meV_per_atom": 43.7, "vibrational_free_energy_meV_per_atom": {"50 K": 43, "100 K": 40, "200 K": 25, "298 K": 0, "600 K": -116, "1000 K": -328}, "vibrational_entropy_J_per_K_mol_atoms": {"50 K": 2.9, "100 K": 9.0, "200 K": 19.9, "298 K": 28.2, "600 K": 44.4, "1000 K": 56.9}, "isochoric_heat_capacity_J_per_K_mol_atoms": {"50 K": 5.7, "100 K": 12.1, "200 K": 19.2, "298 K": 21.9, "600 K": 24.1, "1000 K": 24.6}, "isochoric_specific_heat_at_298_K_J_per_g_K": 0.492, "mean_on_site_force_constant_N_per_m": {"Cu": 62, "Al": 193, "Se": 163, "S": 171}, "rms_displacement_along_one_axis_at_298_K_Å": {"Cu": 0.122, "Al": 0.09, "Se": 0.089, "S": 0.089}, "rms_displacement_along_one_axis_at_0_K_Å": {"Cu": 0.053, "Al": 0.051, "Se": 0.041, "S": 0.049}, "rms_displacement_by_axis_at_298_K_Å": {"Cu": {"a": 0.122, "b": 0.123, "c": 0.121}, "Al": {"a": 0.089, "b": 0.09, "c": 0.091}, "Se": {"a": 0.094, "b": 0.086, "c": 0.09}, "S": {"a": 0.088, "b": 0.089, "c": 0.089}}}, "ground_state": {"method": "r²SCAN", "program": "dft", "energy_above_hull_meV_per_atom": 5, "magnetic_order": "none"}, "notes_on_the_results": {"notes": ["The zone's boundary is listed only where a wave doubles the cell. The softest mode there has 63% of its kinetic energy on Cu and 29% on Se. Cu moves furthest."]}, "run_times": {"this_property": ["r²SCAN single point, 27 runs (8 atoms, 128 k-points): 27 to 35 s each on 4 vCPUs (AMD EPYC), summing to 14 min.", "r²SCAN single point, 87 runs (16 atoms, 64 k-points): 9 to 36 s each on 16 vCPUs, summing to 22 min.", "r²SCAN DFPT permittivity and Born charges with their ground state (8 atoms, 96 k-points, further k-points of its own for the field's response): 26 s on 16 vCPUs (AMD EPYC).", "phonopy, phonon spectrum and thermal properties from given force constants (8 atoms): 3 s on 4 vCPUs (AMD EPYC).", "phonopy, phonon density of states from given force constants (8 atoms): 2 s on 4 vCPUs (AMD EPYC).", "phonopy, phonon dispersion from given force constants (8 atoms): 2 s on 4 vCPUs (AMD EPYC).", "Together these used 7.0 vCPU-hours."]}}